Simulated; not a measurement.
{"formula": "C2H8INS", "space_group": "P2_1/c", "property": "effective masses", "method": {"name": "r²SCAN+rVV10 without spin–orbit coupling or phonons, as the bare bands' conductivity masses, averaged over each edge's carriers at 300 K", "program": "The DFT code and BoltzTraP2 26.3.1", "known_error": "We have no test on crystals of molecules, whose masses depend strongly on the functional, and whose real carriers often hop as small polarons."}, "notes": ["A carrier's mass is the harmonic mean over directions.", "The distance to the next band is the least at one k-point, among the states within 0.1 eV of the edge.", "Spin–orbit coupling on its heavy atoms can change the masses markedly.", "Values are capped at 50 mₑ. A heavier mass is only rough, and the interpolation's noise can make it far too light.", "Coordinates of k are in the reciprocal axes of the conventional cell.", "The remaining notes are on the crystal's structure and ground state.", "In a crystal of molecules, the gap in r²SCAN+rVV10 was typically 35 to 45% narrower than by G₀W₀ in our tests.", "With spin–orbit coupling a gap in r²SCAN+rVV10 is usually too narrow, so it needn't be nearer the real one than the gap without."], "structure": {"cell": {"a": 7.798, "b": 9.094, "c": 8.923, "beta": 103.04}, "sites": [["C", "4e", 0.1267, 0.1804, 0.2887], ["C", "4e", 0.1642, 0.0692, 0.1748], ["H", "4e", -0.0155, 0.1857, 0.2776], ["H", "4e", 0.1166, 0.5391, 0.6985], ["H", "4e", 0.104, 0.1003, 0.0566], ["H", "4e", 0.1874, 0.1487, 0.4069], ["H", "4e", 0.3659, 0.1541, 0.831], ["H", "4e", 0.3748, 0.5373, 0.6187], ["H", "4e", 0.4126, 0.144, 0.1457], ["H", "4e", 0.4232, 0.0336, 0.2964], ["N", "4e", 0.3564, 0.0529, 0.1847], ["S", "4e", 0.1972, 0.1343, 0.7523], ["I", "4e", 0.3495, 0.72, 0.9799]], "relaxed_in": "r²SCAN+rVV10", "starting_structure": "a measured one from the Crystallography Open Database"}, "values": {"electron_mass_mₑ": 0.88, "electron_masses_by_direction_mₑ": {"at 21° from the normal to the bc plane": 0.42, "along b": 1.7, "at 14° from [10−1]": 2.1}, "electron_density_of_states_mass_mₑ": 1.1, "effective_density_of_conduction_states_at_300_K_per_cm3": 2.9e+19, "conduction_bottom_at": "Γ", "distance_to_the_next_conduction_band_eV": 0.12, "hole_mass_mₑ": 2.1, "hole_masses_by_direction_mₑ": {"along c": 0.72, "along b": 27, "normal to the bc plane": "over 50"}, "hole_density_of_states_mass_mₑ": 8.5, "effective_density_of_valence_states_at_300_K_per_cm3": 6.2e+20, "valence_top_at": "zone-boundary point k = (0.5, 0, 0)", "distance_to_the_next_valence_band_eV": 0.0}, "ground_state": {"method": "r²SCAN+rVV10", "program": "dft", "energy_above_hull_meV_per_atom": 73, "magnetic_order": "none"}, "notes_on_the_results": {"notes": ["The valence band comes within 0.02 eV of its top at Γ too.", "Holes, whose edge lies at the zone-boundary point k = (0.5, 0, 0): 0.72 mₑ along c, 26.8 along b and 370 normal to the bc plane, with a harmonic mean of 2.10. Their band comes within 0.02 eV of that edge at Γ, where the gap counts as direct. Their density-of-states mass, with all bands and valleys, is 8.49 mₑ. At the edge's own wavevector, the next band lies 0.06 eV lower. Among the states within 0.1 eV of the edge, that vertical distance falls to zero."]}, "run_times": {"this_property": ["r²SCAN+rVV10 single point with band energies, 7 runs (52 atoms, 16 k-points): from 8 s (bands at 1 k-point) to 86 s (bands at 320 k-points) on 16 vCPUs (Intel Xeon), summing to 4.7 min.", "BoltzTraP2, band interpolation and Boltzmann transport (52 atoms, 9 bands, 490 irreducible k-points): 12 s on 4 vCPUs (AMD EPYC).", "Together these used 76 vCPU-minutes."]}}